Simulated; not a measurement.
{"formula": "MnAsF2", "space_group": "Pm", "property": "a calculation that gave no result", "of": {"calculation": "magnetocrystalline anisotropy", "settings": {"functional": "r2SCAN", "self-consistent": false}}, "method": {"name": "magnetocrystalline anisotropy, for the crystal as relaxed in r²SCAN+U+rVV10 (U = 1.7 eV on Mn)", "program": "dft"}, "notes": ["The remaining notes are on the crystal's structure and ground state.", "In our tests on five chlorides and bromides, the gap in r²SCAN with a U was up to 1.5 eV too narrow. We have tested no fluoride, whose gap may be several eV too narrow.", "r²SCAN+U+rVV10 can choose the wrong magnetic order, or give one to a crystal that really has none."], "caution": "The crystal's structure or ground state is in some doubt; see the notes after the results.", "structure": {"cell": {"a": 5.704, "b": 3.378, "c": 7.803, "beta": 102.34}, "sites": [["Mn", "1a", 0, 0, 0], ["Mn", "1b", 0.4932, 0.5, 0.9677], ["As", "1a", 0.1084, 0, 0.4944], ["As", "1b", 0.381, 0.5, 0.469], ["F", "1a", 0.3758, 0, 0.0984], ["F", "1a", 0.6379, 0, 0.8559], ["F", "1b", 0.1173, 0.5, 0.8689], ["F", "1b", 0.8551, 0.5, 0.1111]], "relaxed_in": "r²SCAN+U+rVV10 (U = 1.7 eV on Mn)", "starting_structure": "a calculated one from the Alexandria database"}, "ground_state": {"method": "r²SCAN+U+rVV10", "program": "dft", "energy_above_hull_meV_per_atom": 212, "magnetic_order": "antiferromagnetic"}, "notes_on_the_results": {"notes": ["The anisotropy is not settled, since the spins' response to spin–orbit coupling comes out unstable. An unstable response may be the method's fault, or the calculated collinear order may be no minimum.", "The remaining notes are on the crystal's structure and ground state.", "The crystal's structure is within 0.1 Å of space group P2_1/m.", "The crystal's relaxation began in space group R-3m with 4 atoms in the primitive cell, and didn't keep that symmetry.", "The pattern of the opposed spins is in doubt, since the order that was lowest in rougher runs seems to lack a change of structure by which the ground state gained."]}, "run_times": {"this_calculation": ["r²SCAN single point with force-theorem magnetic anisotropy, stopped by an error, 3 runs (16 atoms, 64 k-points, spin-polarised): 84 s to 2.4 min each on 16 vCPUs (AMD EPYC), summing to 5.6 min."]}}